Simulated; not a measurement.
{"series": "Al(C2H5)3* → Al(C2H5)2* + C2H5* on RuAl(100)", "what_changes": "the layer that covers the face", "about": "These values are gathered from the members' own records, and the series may have further members that aren't given here. A pair of members is compared in the methods that have both. The methods disagree on it if two put it in opposite orders, each by more than any stated margin, and it's otherwise too close to tell if one is within that margin. Signs are counted likewise. A percentage is null where the mean size is within the margin. Agreement between methods doesn't show that they're right.", "quantities": [{"quantity": "the top above the free molecule, in eV", "methods_and_checks": ["Plane-wave PAW DFT. rev-vdW-DF2 made the structures and vibrations, from starts that learned potentials proposed, and r²SCAN+rVV10, optB88-vdW and RPBE are single points on those structures. optB88-vdW is close kin to rev-vdW-DF2, so their agreement shows little. RPBE has no dispersion, so it binds large fragments too weakly, to the slab and to each other. A star marks what is adsorbed. Energies are electronic, with no zero-point energy unless they say so. PET-MAD ran with D3 dispersion. A covered cell keeps its whole layer, and no barrier to getting through that is counted. Against 15 barriers of small molecules on Ru, Rh, Ir and NiAl, derived from measurements (three are those of functionals that match molecular beams, one of them RPBE), the mean absolute error was 0.41 eV (46% of the mean size) in rev-vdW-DF2, 0.50 (55%) in r²SCAN+rVV10, 0.35 (39%) in optB88-vdW and 0.16 (18%) in RPBE. On average rev-vdW-DF2 put the 7 from the gas 0.56 eV (77%) too low, the 5 splittings on the surface 0.29 eV (31%) too low and the 3 recombinations 0.28 eV (22%) too high. In rev-vdW-DF2, 29 differences between them of over 0.2 eV (0.87 on average) were 58% off, and 86% had the right sign. So rev-vdW-DF2 missed our pass mark (0.2 eV and 25%, with differences under 50% off and 85% right in sign). RPBE met it. Trends between faces are barely tested. No measured case had a halogen, a precursor or a large ligand, or was on Mo or a silicide. That check is of clean faces. Among spectators only two values were checked, water's binding among O on Ru and CO's barrier to burning among O on Rh (with 0.44 of a layer, against the measured 0.5), and the mean absolute error was 0.18 eV (20% of the mean size) in rev-vdW-DF2, 0.33 (37%) in r²SCAN+rVV10, 0.18 (21%) in optB88-vdW and 0.27 (30%) in RPBE. These are too few for a pass."], "members": [{"member": "none", "r²SCAN+rVV10": -0.94, "optB88-vdW": -0.95, "RPBE": 0.4}, {"member": "chd*, 3 in the cell, or 1.9 a nm² (chd is 1,3-cyclohexadiene, C6H8)", "note": "Its own record lists doubts.", "rev-vdW-DF2": -0.69, "r²SCAN+rVV10": -0.57, "optB88-vdW": -0.89, "RPBE": 0.91}, {"member": "dmbd*, 3 in the cell, or 1.9 a nm² (dmbd is 2,3-dimethylbutadiene, C6H10)", "note": "Its own record lists doubts. ", "r²SCAN+rVV10": 0.51, "optB88-vdW": 0.42, "RPBE": 2.53}, {"member": "PF3*, 2 in the cell, or 1.9 a nm²", "note": "On the lowest proposed path DFT found no saddle, and its products relaxed straight back to the reactants. The path may rise further, so the barrier is a lower bound for it. Its own record lists doubts.", "r²SCAN+rVV10": -1.44, "optB88-vdW": -1.5, "RPBE": 0.24}, {"member": "tmm*, 2 in the cell, or 1.9 a nm² (tmm is trimethylenemethane, C4H6)", "note": "Its own record lists doubts.", "r²SCAN+rVV10": -0.52, "optB88-vdW": -0.64, "RPBE": 1.35}, {"member": "(EtCp)*, 4 in the cell, or 2.5 a nm² (EtCp is ethylcyclopentadienyl, C7H9)", "note": "On the lowest proposed path DFT found no saddle, and its products relaxed straight back to the reactants. The path may rise further, so the barrier is a lower bound for it. Its own record lists doubts. ", "rev-vdW-DF2": 0.21, "r²SCAN+rVV10": 0.46, "optB88-vdW": -0.06, "RPBE": 2.04}, {"member": "Me-amd*, 4 in the cell, or 2.5 a nm² (Me-amd is N,N'-dimethylacetamidinate, C4H9N2)", "note": "Its own record lists doubts. ", "rev-vdW-DF2": -0.1, "r²SCAN+rVV10": -0.24, "optB88-vdW": -0.27, "RPBE": 2.84}, {"member": "acac*, 4 in the cell, or 2.5 a nm² (acac is acetylacetonate, C5H7O2)", "rev-vdW-DF2": 0.0, "r²SCAN+rVV10": -0.16, "optB88-vdW": -0.22, "RPBE": 2.68}, {"member": "C2H5*, 5 in the cell, or 4.7 a nm²", "note": "Its own record lists doubts. ", "r²SCAN+rVV10": 0.87, "optB88-vdW": 0.75, "RPBE": 3.48}, {"member": "Cl*, 6 in the cell, or 5.6 a nm²", "note": "Its own record lists doubts.", "rev-vdW-DF2": -1.46, "r²SCAN+rVV10": -1.57, "optB88-vdW": -1.67, "RPBE": 0.09}, {"member": "CO*, 8 in the cell, or 7.4 a nm²", "note": "The Al–C distance is already 2.57 Å in the minimum before this saddle, which is past what counts as a bond. Its own record lists doubts. ", "r²SCAN+rVV10": -0.84, "optB88-vdW": -0.58, "RPBE": 2.57}, {"member": "F*, 12 in the cell, or 11.2 a nm²", "note": "Its own record lists doubts. ", "rev-vdW-DF2": -1.4, "r²SCAN+rVV10": -1.45, "optB88-vdW": -1.59, "RPBE": -0.11}, {"member": "Al*, 16 in the cell, or 14.9 a nm²", "note": "On the lowest proposed path DFT found no saddle, and its start relaxed straight to the products. Its own record lists doubts.", "rev-vdW-DF2": -1.23, "r²SCAN+rVV10": -1.41, "optB88-vdW": -1.33, "RPBE": -0.14}, {"member": "O*, 17 in the cell, or 15.8 a nm²", "note": "Its own record lists doubts.", "rev-vdW-DF2": -1.85, "r²SCAN+rVV10": -2.13, "optB88-vdW": -2.16, "RPBE": -0.66}, {"member": "Ru*, 24 in the cell, or 22.3 a nm²", "note": "On the lowest proposed path DFT found no saddle, and its start relaxed straight to the products. Its own record lists doubts. ", "rev-vdW-DF2": -4.32, "r²SCAN+rVV10": -4.43, "optB88-vdW": -4.08, "RPBE": -1.91}]}]}